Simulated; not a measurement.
{"formula": "CaGa2S4", "space_group": "P2_1/c", "property": "refractive index and optical absorption", "method": {"name": "r²SCAN by independent particles, moved to HSE06's gap, without excitons, local fields, phonons or spin–orbit coupling", "program": "dft", "known_error": "In our tests on 54 crystals with direct gaps over 1.2 eV, it missed the refractive index measured below the gap by 3% on average, while Abbe numbers were about a quarter too high, and absorption near the edge was often only half the measured."}, "notes": ["The onsets share the error of HSE06's gap. In our tests on 150 semiconductors to which it gave 1 to 4 eV, HSE06 missed the measured gap by 0.3 eV on average, and was up to about 1 eV too narrow in ionic ones.", "The remaining notes are on the crystal's structure and ground state.", "The gap in r²SCAN is typically 20 to 30% too narrow, by our tests."], "values": {"refractive_index_at_long_wavelengths": 2.22, "electronic_permittivity": 4.94, "refractive_index_at_589_nm": 2.31, "refractive_index_at_589_nm_by_polarisation": {"at 53° from c": 2.29, "along b": 2.29, "at 34° from a": 2.34}, "birefringence_at_long_wavelengths": 0.047, "birefringence_at_589_nm": 0.049, "abbe_number": 21, "onset_of_direct_absorption_at_1_per_μm_eV": 4.07, "onset_above_band_gap_eV": 0.53, "onset_of_direct_absorption_at_10_per_μm_eV": 4.58, "direct_absorption_at_589_nm_per_μm": 0, "efficiency_of_an_ideal_solar_cell_0.5_μm_thick_by_direct_absorption_percent": 0.1}, "structure": {"cell": {"a": 7.262, "b": 27.129, "c": 6.862, "beta": 109.4}, "sites": [["Ca", "4e", 0.0464, 0.1931, 0.0995], ["Ca", "4e", 0.3268, 0.5708, 0.9432], ["Ga", "4e", 0.0167, 0.0645, 0.2328], ["Ga", "4e", 0.2687, 0.0519, 0.9454], ["Ga", "4e", 0.291, 0.1502, 0.631], ["Ga", "4e", 0.4488, 0.7347, 0.0814], ["S", "4e", 0.0106, 0.5973, 0.5857], ["S", "4e", 0.0195, 0.6302, 0.0723], ["S", "4e", 0.215, 0.5144, 0.2362], ["S", "4e", 0.2421, 0.7469, 0.7544], ["S", "4e", 0.2636, 0.2207, 0.8076], ["S", "4e", 0.3141, 0.0292, 0.282], ["S", "4e", 0.4297, 0.1576, 0.3733], ["S", "4e", 0.489, 0.0982, 0.8609]], "relaxed_in": "r²SCAN", "starting_structure": "a measured one from the Crystallography Open Database"}, "ground_state": {"method": "r²SCAN", "program": "dft", "energy_above_hull_meV_per_atom": 0, "magnetic_order": "none"}, "notes_on_the_results": {"notes": ["Every transition is moved up by 0.71 eV, which makes the least direct gap 3.53 eV, as in HSE06. That is also its band gap.", "The transition across r²SCAN's least direct gap, at Γ, is weak: its Kane energy 2|p|²/m is 0.06 eV, as a mean over polarisations. That is summed over the 2 transitions within about 0.03 eV of the lowest. The first transition at that point whose mean Kane energy is 1 eV or more lies 0.46 eV higher.", "Direct absorption that is under 1 per μm, but can still matter in a thick piece, begins at the least direct gap of 3.53 eV.", "Some polarisation reaches 1 per μm at 4.00 eV, and at 4.22 eV all of them do, a spread of 0.21 eV. The first polarisation lies at 40° from c and the last along b, 90° apart.", "Up to 11 eV, the mean ε₂, smoothed by 0.1 eV, has a peak of 9.3 at 7.0 eV."]}, "run_times": {"this_property": ["HSE06 single point with band energies (56 atoms, 6 k-points, bands at 6 k-points): 1.8 min on 32 vCPUs (Intel Xeon).", "r²SCAN single point with independent-particle optics (56 atoms, 16 k-points, 516 bands, k·p interpolation between the k-points): 2.4 min on 16 vCPUs (AMD EPYC).", "r²SCAN single point with independent-particle optics (56 atoms, 16 k-points, 1 k-point for the optics, 146 empty bands): 59 s on 16 vCPUs (AMD EPYC).", "Together these used 1.9 vCPU-hours."]}}